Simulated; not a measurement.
{"formula": "TiTa2Sn", "space_group": "P4/mmm", "property": "optical response and colour of a metal", "method": {"name": "r²SCAN", "program": "dft", "known_error": "In our tests on 21 metals, its reflectance near 633 nm missed the measured one by 4 percentage points in the median, but by 19 to 28 in copper, TiN and AuAl₂, and in an earlier test by 38 in VN."}, "notes": ["The spectrum is that of independent particles, without local fields or spin–orbit coupling. The free electrons' damping isn't calculated, but taken as 0.1 eV. The transitions between bands are smeared by 0.1 eV, and their lifetimes, which would smooth peaks and dips, are left out.", "A reflectance is a flat surface's at normal incidence, and the colour is that of its mirror reflection in daylight. They and ε are means over polarisations. The film is free-standing and has that mean ε, and the sunlight is AM1.5G. The sphere is far smaller than the wavelength, and a value for a range is a mean over photon energy. The dip is the lowest clear local minimum from 390 to 750 nm, and its place is only rough.", "The lowest plasmon is taken as the first energy at which ε₁ rises through zero with an ε₂ under 2, or under 5 if that zero is sharp. The strongest peak of energy loss can lie far higher. Over 8 eV ε₁ often grazes zero, so the plasmon can be many eV wide, and another zero could have counted. Its energy hasn't been tested against measurement."], "structure": {"cell": {"a": 4.001, "c": 4.563}, "sites": [["Ti", "1a", 0, 0, 0], ["Ta", "2e", 0, 0.5, 0.5], ["Sn", "1c", 0.5, 0.5, 0]], "relaxed_in": "r²SCAN", "starting_structure": "a calculated one from the Alexandria database"}, "values": {"unscreened_plasma_energy_of_free_electrons_eV": 3.88, "least_unscreened_plasma_energy_over_polarisations_eV": 3.57, "polarisation_of_plasmon_and_onset": "across c", "lowest_plasmon_eV": 18.93, "interband_onset_eV": null, "reflectance_percent": {"450 nm": 53, "550 nm": 53, "633 nm": 59, "650 nm": 58}, "permittivity_at_633_nm": {"ε1": 0.27, "ε2": 25}, "dip_in_reflectance": {"wavelength_nm": 510, "reflectance_percent": 51}, "interband_ε2": {"0.5 eV": 54, "0.75 eV": 45, "1 eV": 39, "1.25 eV": 35, "1.5 eV": 35, "2 eV": 24, "3 eV": 19, "5 eV": 9.6}, "colour_CIELAB": {"L*": 79, "a*": 4, "b*": 2, "C*": 4}, "sunlight_absorbed_by_an_opaque_piece_percent": 41, "daylight_through_a_10_nm_film_percent": 21, "width_of_hyperbolic_range_eV": 0.0, "absorption_of_a_small_sphere_in_water_um2_per_um3": {"400 to 700 nm": 12, "700 to 1350 nm": 3.9}, "mean_interband_ε2_from_800_to_2500_nm": 40}, "ground_state": {"method": "r²SCAN", "program": "dft", "energy_above_hull_meV_per_atom": 70, "magnetic_order": "none"}, "notes_on_the_results": {"notes": ["The free electrons' plasma energy is 3.88 eV (4.0 across c and 3.6 along c). The plasmon is given for light polarised across c, where the crystal conducts best. That polarisation's ε₁ first rises through zero at 0.69 eV, but with an ε₂ of 57 that is too damped to count as a plasmon. The lowest zero that is sharp, or has little loss, is the plasmon at 18.93 eV.", "For light polarised across c, the ε₂ of the transitions between bands is already over 1 at 0.3 eV, the lowest energy that is looked at, so no onset is given. A clear window, in which it stays under 1 just above the plasmon, is looked for only where the plasmon lies under 5 eV.", "At 633 nm, by axis, ε is −5.1 + 24i across c and 11 + 27i along c. Depending on the polarisation, it reflects 61% across c and 54% along c, a contrast of 7 points.", "The absorption of a small sphere of it in water has no strong, clear peak between 0.5 and 5 eV, but rises to 52 μm² per μm³ by 5 eV. The sphere's plasmon needs ε₁ near −3.5 and a small ε₂.", "From 5.08 eV to 6.61 eV, ε₁ is negative for one polarisation and positive for another, and that is the widest of several such stretches. But to count as hyperbolic it has to be larger in size than ε₂ in both, and no such range is 0.05 eV wide. Within that stretch it comes nearest at 5.92 eV, where ε is −3.1 + 11i across c and 1.5 + 9.2i along c."]}, "run_times": {"this_property": ["r²SCAN single point with independent-particle optics (4 atoms, 768 k-points, 384-point k-mesh for the optics, 65 bands, k·p interpolation between the k-points): 23 s on 4 vCPUs (Intel Xeon)."]}}